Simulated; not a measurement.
{"formula": "NbON", "space_group": "P2_1/c", "property": "band gap", "method": {"name": "HSE06, without phonons or spin–orbit coupling, but for the values that name the coupling", "program": "dft", "known_error": "In our tests on 25 oxides of early transition metals to which it gave 2 to 4 eV, HSE06 missed the measured gap, mostly an edge of absorption, by 0.4 eV on average, and was usually too wide."}, "notes": ["HSE06's band edges were sought on its k-mesh, at points where the ground state's bands lie at or near their edges, and where its own levels pointed to a narrower gap. So a place that symmetry doesn't fix is usually taken from those bands, and is only rough.", "Coordinates of k are in the reciprocal axes of the conventional cell."], "values": {"band_gap_eV": 2.76, "gap_type": "indirect", "valence_top_at": "near k = (0, 0.31, 0)", "conduction_bottom_at": "zone-boundary point k = (0.5, 0, 0)", "least_direct_gap_eV": 2.88, "least_direct_gap_at": "Γ", "band_gap_with_spin_orbit_eV": 2.76}, "measured": ["The measured optical gap is 2.1 eV, at an unstated temperature, on a film, taken here to be of the form with space group P2_1/c (Kikuchi et al., Electrochemistry, 2015).", "A measured optical gap includes the effect of vibrations, which usually narrow it, by as much as 1 eV in the widest gaps. The exciton's binding lowers it too, and only some calculations include that. It can lie above a calculated one where the gap is indirect or forbidden, or where it is read from a Tauc plot, which depends on the kind of transition that is assumed.", "Measured on NbNO (P21/c): band gap 2.1 eV (film)."], "structure": {"cell": {"a": 4.982, "b": 5.04, "c": 5.196, "beta": 99.71}, "sites": [["Nb", "4e", 0.2074, 0.0482, 0.2804], ["O", "4e", 0.4393, 0.1781, 0.6504], ["N", "4e", 0.0549, 0.745, 0.5252]], "relaxed_in": "r²SCAN", "starting_structure": "a measured one from the Crystallography Open Database"}, "ground_state": {"method": "r²SCAN", "program": "dft", "energy_above_hull_meV_per_atom": 0, "band_gap_eV": 1.99, "magnetic_order": "none"}, "notes_on_the_results": {"notes": ["Spin–orbit coupling doesn't change the gap in r²SCAN on this structure, and so is taken not to change HSE06's."]}, "run_times": {"this_property": ["HSE06 single point with band energies (12 atoms, 80 k-points, bands at 5 k-points): 1.7 min on 16 vCPUs (AMD EPYC).", "r²SCAN+SOC single point with band energies (12 atoms, 80 k-points, with a search for the band edges): 54 s on 16 vCPUs (AMD EPYC).", "Together these used 42 vCPU-minutes.", "Of these, the runs added for a study of the band edges with spin–orbit coupling used 14 vCPU-minutes."]}}